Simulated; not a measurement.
{"formula": "PdSe2I6", "space_group": "P-1", "property": "electric field gradients and quadrupole couplings", "method": {"name": "r²SCAN+rVV10", "program": "dft", "known_error": "In our tests on 74 crystals, 83 quadrupole couplings of various elements lay typically 10% from the measured ones, and within 25% four times in five, though small ones can be far off."}, "notes": ["The gradients are for atoms at rest. Vzz is the tensor's principal value of largest size. A coupling is the size of eQVzz/h, for the isotope's tabulated quadrupole moment Q (Stone, IAEA, INDC(NDS)-0833, 2021). A site's number counts its element's sites in the structure's order.", "Spin–orbit coupling is left out, which can move the gradients at and beside I. In our tests it moved some heavy elements' by next to nothing, and Bi's in Bi₂Se₃ by over half."], "caution": "The crystal's structure or ground state is in some doubt; see the notes after the results.", "values": {"sites": {"Pd": {"Vzz_1e21_V_per_m2": null}, "Se": {"Vzz_1e21_V_per_m2": -40.2, "asymmetry": 0.6}, "I1": {"Vzz_1e21_V_per_m2": 121, "asymmetry": 0.1, "Vzz_axis": "towards a neighbouring Se", "isotope": "127I", "quadrupole_coupling_size_MHz": 2005, "highest_NQR_line_MHz": 600}, "I2": {"Vzz_1e21_V_per_m2": 121, "asymmetry": 0.05, "Vzz_axis": "towards a neighbouring Se", "isotope": "127I", "quadrupole_coupling_size_MHz": 2020, "highest_NQR_line_MHz": 606}, "I3": {"Vzz_1e21_V_per_m2": -46.7, "asymmetry": 0.78, "Vzz_axis": "at 85° to its shortest bond (to Pd)", "isotope": "127I", "quadrupole_coupling_size_MHz": 777, "highest_NQR_line_MHz": 213}}}, "structure": {"cell": {"a": 4.565, "b": 7.626, "c": 10.337, "alpha": 112.52, "beta": 99.87, "gamma": 93.58}, "sites": [["Pd", "1a", 0, 0, 0], ["Se", "2i", 0.3001, 0.257, 0.2188], ["I", "2i", -0.0309, 0.4495, 0.7973], ["I", "2i", 0.1799, 0.249, 0.4491], ["I", "2i", 0.3422, 0.1542, 0.8801]], "relaxed_in": "r²SCAN+rVV10", "starting_structure": "a calculated one, made by putting other elements into a structure from the Materials Project or the Crystallography Open Database and relaxing it with the learned potential PET-OMat"}, "ground_state": {"method": "r²SCAN+rVV10", "program": "dft", "energy_above_hull_meV_per_atom": 29, "magnetic_order": "none"}, "notes_on_the_results": {"notes": ["In 10²¹ V/m², Vzz comes out as −10.5 (asymmetry 0.30) at Pd. That isn't given as a value, since it's what is left of large parts that cancel, on which our codes have disagreed.", "By Löwdin's projections, I1's p orbital along the axis of Vzz holds 1.14 electrons, and the two across it 1.92 each on average; I2's p orbital along the axis of Vzz holds 1.12 electrons, and the two across it 1.95 each on average; I3's p orbital along the axis of Vzz holds 1.91 electrons, and the two across it 1.63 each on average. These counts move charge from anions to cations, so they compare only between sites with like neighbours, and to about 0.03 electron. In our tests such counts followed large changes of a gradient, but not always those of about 10%.", "The remaining notes are on the crystal's structure and ground state.", "The crystal's relaxation moved far from the starting structure.", "In our tests on compounds of Rh, Ir, Pd, Pt or Au with oxygen or a halogen, so narrow a gap in r²SCAN+rVV10 was typically 45 to 65% narrower than HSE06's, which may itself be too wide."]}, "run_times": {"this_property": ["r²SCAN+rVV10 single point with electric field gradients (9 atoms, 144 k-points): 23 s on 16 vCPUs (Intel Xeon).", "r²SCAN+rVV10 single point (9 atoms, 144 k-points): 28 s on 16 vCPUs (Intel Xeon).", "Together these used 14 vCPU-minutes."]}}